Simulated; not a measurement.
{"formula": "LiBaZr2F11", "space_group": "I4/m", "property": "relaxed structure and formation energy", "method": {"name": "r²SCAN", "program": "dft", "known_error": "On oxides and halides in our tests, it missed measured formation enthalpies by 0.07 eV per atom and volumes by 1% on average. Its competing phases and elements may have used any of our builds. Put on one zero, their energies agreed within 0.13 meV per atom in nine of ten, but about one magnetic run in fifty ended in another state."}, "notes": ["A learned potential took the relaxation's first steps, and DFT finished it. No distortion of lower symmetry was looked for, except any that an order of spins or orbitals brings, so the crystal may be unstable against one.", "The hull is built from a list of measured and predicted phases of these elements, in the same method. Most of those were relaxed by a learned potential and then loosely by DFT, which in a few left the potential's cell as it was.", "In our tests the cohesive energies of 22 transition metals missed by 0.4 eV per atom on average, and a compound carries its elements' errors in proportion.", "A label such as F1 counts that element's sites, in the structure's order.", "The formation energy is relative to bcc Li, bcc Ba, ω-Zr (lower in r²SCAN than its usual form) and F₂ molecules.", "Our list of phases has no other structure of this formula, so none was compared.", "The gap of a halide in r²SCAN is typically 25 to 35% too narrow, by our tests."], "values": {"formation_energy_eV_per_atom": -4.02, "energy_above_hull_meV_per_atom": 0, "cohesive_energy_eV_per_atom": 5.66, "band_gap_eV": 6.72, "gap_is_direct": true, "least_direct_gap_eV": 6.72, "density_g_per_cm3": 4.72, "volume_Å3_per_atom": 12.56, "magnetic_order": "none", "dimensions_of_bonding": 3, "is_polar": false, "nearest_neighbours_Å": {"Li–F": 1.95, "Zr–F": 2.01, "Ba–F": 2.83}, "neighbours": {"Li": "4 F at 1.95 Å [LiF₄ tetrahedron, angles 104 to 121°]", "Ba": "12 F (4 at 2.83, 4 at 2.84 and 4 at 2.88 Å)", "Zr": "8 F at 2.01 to 2.19 Å [ZrF₈ square antiprism]", "F1": "2 Zr at 2.09 Å (180° apart)", "F2": "1 Zr at 2.01 Å and 2 Ba at 2.84 Å", "F3": "2 Zr at 2.18 and 2.19 Å (114° apart) and 1 Ba at 2.88 Å", "F4": "1 Li at 1.95 Å, 1 Zr at 2.06 Å and 1 Ba at 2.83 Å"}, "shortest_distances_of_other_pairs_Å": {"Li–Zr": 3.5, "Zr–Zr": 3.67}, "lowest_mixture_of_other_formulas": [{"formula": "BaZrF6", "space_group": "P2_1/c", "share_of_atoms": 0.533, "formation_energy_eV_per_atom": -4.173, "structure_is_from": "the Materials Project"}, {"formula": "Li2ZrF6", "space_group": "P2_1/c", "share_of_atoms": 0.3, "formation_energy_eV_per_atom": -3.692, "structure_is_from": "the Materials Project"}, {"formula": "ZrF4", "space_group": "P2_1/c", "share_of_atoms": 0.167, "formation_energy_eV_per_atom": -4.045, "structure_is_from": "the Materials Project"}], "energy_above_that_mixture_meV_per_atom": -12}, "measured": ["Measured at 293 K: a = 8.184 Å and c = 11.277 Å (European Journal of Solid State and Inorganic Chemistry 29, 1243, 1992; COD 4030487). The relaxed volume is 0.2% smaller. In the measured cell, the relaxed fractional coordinates put every atom within 0.02 Å of its measured place.", "Measured: volume 12.59 Å³/atom (293 K, diffraction)."], "structure": {"cell": {"a": 8.182, "c": 11.259}, "sites": [["Li", "4d", 0, 0.5, 0.25], ["Ba", "4e", 0, 0, 0.1943], ["Zr", "8h", 0.2145, 0.3618, 0], ["F", "4c", 0, 0.5, 0], ["F", "8h", 0.118, 0.8116, 0], ["F", "16i", 0.0726, 0.2062, 0.3951], ["F", "16i", 0.1104, 0.3246, 0.1642]], "relaxed_in": "r²SCAN", "before_relaxation": {"source": "a measured one from the Crystallography Open Database", "space_group": "I4/m", "cell": {"a": 8.184, "c": 11.277}, "sites": [["Li", "4d", 0, 0.5, 0.25], ["Ba", "4e", 0, 0, 0.1948], ["Zr", "8h", 0.2144, 0.3619, 0], ["F", "4c", 0, 0.5, 0], ["F", "8h", 0.1199, 0.812, 0], ["F", "16i", 0.0723, 0.2057, 0.3961], ["F", "16i", 0.1115, 0.3243, 0.1636]]}}, "notes_on_the_results": {"notes": ["Through its 4 F, Li shares corners with 4 Ba and 4 Zr. Through its 12 F, Ba shares a face with 1 Ba, edges with 8 Zr, and corners with 4 Li. Through its 8 F, Zr shares edges with 4 Ba and 2 Zr, and corners with 2 Li and 1 Zr.", "The relaxed crystal is itself among the listed phases, one from the Materials Project, and the Materials Project or the COD lists a sample in its space group.", "No moments survive from a start with parallel spins.", "The band gap is direct, at Γ."]}, "run_times": {"relaxation_and_ground_state": ["r²SCAN single point (30 atoms, 3×3×3 k-mesh, spin-polarised): 23 s on 4 vCPUs (AMD EPYC).", "r²SCAN single point (30 atoms, 5×5×5 k-mesh): 13 s on 16 vCPUs (AMD EPYC).", "r²SCAN relaxation (30 atoms, 3×3×3 k-mesh, 4 steps): 7 s on 16 vCPUs (AMD EPYC).", "r²SCAN single point with band energies, 2 runs (30 atoms, 3×3×3 k-mesh): 7 s (bands at 18 k-points) and 13 s (bands at 44 k-points) on 16 vCPUs (AMD EPYC).", "Together these used 12 vCPU-minutes."]}}